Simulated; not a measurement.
{"formula": "W4O10(PO4)", "space_group": "P2_12_12_1", "property": "relaxed structure and formation energy", "method": {"name": "r²SCAN", "program": "our DFT code", "known_error": "On oxides and halides in our tests, it missed measured formation enthalpies by 0.07 eV per atom and volumes by 1% on average. Its competing phases and elements may have used any of our builds. Put on one zero, their energies agreed within 0.13 meV per atom in nine of ten, but about one magnetic run in fifty ended in another state."}, "notes": ["A learned potential took the relaxation's first steps, and DFT finished it. No distortion of lower symmetry was looked for, except any that an order of spins or orbitals brings, so the crystal may be unstable against one.", "The values with spin–orbit coupling rest on a further run, with no atom moved. All the others leave it out. In our tests on six compounds, our DFT code and VASP differed by 0.01 eV per atom on average in the coupling's effect on the formation energy.", "The hull is built from a list of measured and predicted phases of these elements, in the same method. Most of those were relaxed by a learned potential and then loosely by DFT, which in a few left the potential's cell as it was.", "In our tests the cohesive energies of 22 transition metals missed by 0.4 eV per atom on average, and a compound carries its elements' errors in proportion.", "The states at the Fermi level are averaged over about 0.1 eV.", "A label such as W1 counts that element's sites, in the structure's order.", "The formation energy is relative to bcc W, black P (measured enthalpies usually start from red P or else from white P, which lies higher) and O₂ molecules.", "Our list of phases has no other structure of this formula, so none was compared."], "structure": {"cell": {"a": 5.322, "b": 6.578, "c": 29.823}, "sites": [["W", "4a", 0.2423, 0.0722, 0.3721], ["W", "4a", 0.2443, 0.413, 0.4744], ["W", "4a", 0.2454, 0.09, 0.6783], ["W", "4a", 0.2464, 0.7552, 0.5754], ["P", "4a", 0.2358, 0.7174, 0.2866], ["O", "4a", 0.0159, 0.2624, 0.3392], ["O", "4a", 0.0201, 0.2703, 0.6555], ["O", "4a", 0.0177, 0.1118, 0.2079], ["O", "4a", 0.0215, 0.9343, 0.549], ["O", "4a", 0.0223, 0.6018, 0.4455], ["O", "4a", 0.033, 0.1036, 0.8975], ["O", "4a", 0.0324, 0.768, 0.0027], ["O", "4a", 0.0328, 0.4314, 0.108], ["O", "4a", 0.0462, 0.4227, 0.7984], ["O", "4a", 0.2363, 0.2213, 0.7373], ["O", "4a", 0.2464, 0.9253, 0.6292], ["O", "4a", 0.2443, 0.5813, 0.5263], ["O", "4a", 0.244, 0.2467, 0.4205], ["O", "4a", 0.2553, 0.0899, 0.8155]], "relaxed_in": "r²SCAN", "before_relaxation": {"source": "a measured one from the Crystallography Open Database", "space_group": "P2_12_12_1", "cell": {"a": 5.294, "b": 6.553, "c": 29.7}, "sites": [["W", "4a", 0.2399, 0.0696, 0.3721], ["W", "4a", 0.2433, 0.4119, 0.4742], ["W", "4a", 0.2452, 0.0903, 0.6783], ["W", "4a", 0.2469, 0.756, 0.5751], ["P", "4a", 0.234, 0.7163, 0.2866], ["O", "4a", 0.02, 0.264, 0.3384], ["O", "4a", 0.026, 0.278, 0.6548], ["O", "4a", 0.029, 0.118, 0.2086], ["O", "4a", 0.03, 0.944, 0.5481], ["O", "4a", 0.036, 0.608, 0.4442], ["O", "4a", 0.041, 0.114, 0.8979], ["O", "4a", 0.042, 0.775, 0.0038], ["O", "4a", 0.044, 0.44, 0.1091], ["O", "4a", 0.052, 0.426, 0.7995], ["O", "4a", 0.233, 0.22, 0.7378], ["O", "4a", 0.24, 0.925, 0.6292], ["O", "4a", 0.241, 0.58, 0.5264], ["O", "4a", 0.244, 0.245, 0.4203], ["O", "4a", 0.246, 0.091, 0.8153]]}}, "values": {"formation_energy_eV_per_atom": -2.339, "energy_above_hull_meV_per_atom": 0, "cohesive_energy_eV_per_atom": 6.29, "band_gap_eV": 0.0, "states_at_fermi_level_per_eV_per_atom": 0.11, "unenhanced_sommerfeld_coefficient_mJ_per_K2_per_mol_of_atoms": 0.25, "density_g_per_cm3": 6.3, "volume_Å3_per_atom": 13.74, "magnetic_order": "none", "formation_energy_with_spin_orbit_eV_per_atom": -2.328, "band_gap_with_spin_orbit_eV": 0.0, "states_at_fermi_level_with_spin_orbit_per_eV_per_atom": 0.1, "dimensions_of_bonding": 3, "is_polar": false, "nearest_neighbours_Å": {"P–O": 1.52, "W–O": 1.81}, "neighbours": {"W1, W2, W3 and W4": "6 O at 1.81 to 2.03 Å [WO₆ octahedron, uneven bonds, angles 85 to 95°]", "P": "4 O (1 at 1.52 and 3 at 1.53 Å)", "O1, O2, O4, O5, O6, O7, O8, O11, O12 and O13": "2 W at 1.81 to 1.99 Å (163 to 178° apart)", "O3, O9, O10 and O14": "1 P at 1.52 to 1.53 Å and 1 W at 1.96 to 2.03 Å (P–O–W 153 to 173°)"}, "shortest_distances_of_other_pairs_Å": {"W–W": 3.74}, "lowest_mixture_of_other_formulas": [{"formula": "W7O17(PO4)2", "space_group": "P2_1/c", "share_of_atoms": 0.895, "formation_energy_eV_per_atom": -2.342, "structure_is_from": "the Materials Project"}, {"formula": "WO3", "space_group": "Pbcn", "share_of_atoms": 0.105, "formation_energy_eV_per_atom": -2.313, "structure_is_from": "the Materials Project"}], "energy_above_that_mixture_meV_per_atom": 0}, "measured": ["Measured at an unlisted temperature: a = 5.294 Å, b = 6.553 Å and c = 29.700 Å (Labbe et al., Journal of Solid State Chemistry, 1986; COD 1001336). The relaxed volume is 1.3% larger. In the measured cell, the relaxed fractional coordinates put every atom within 0.10 Å of its measured place.", "Measured: volume 13.56 Å³/atom (diffraction)."], "notes_on_the_results": {"notes": ["In r²SCAN+U the crystal comes out ferromagnetic instead.", "Through its 6 O, W1 shares corners with 5 W (W–O–W 163 to 176°) and 1 P. Through their 6 O, W2 and W4 each share corners with 6 W (W–O–W 163 to 178°). Through its 6 O, W3 shares corners with 3 W (W–O–W 163 to 178°) and 3 P. Through its 4 O, P shares corners with 4 W.", "The relaxed crystal is itself among the listed phases, one from the Materials Project, and the Materials Project or the COD lists a sample in its space group.", "No lower state came from starting with parallel or opposed spins.", "Its Fermi level lies about 0.4 eV above a gap of about 1.5 eV, with 4 electrons between them for every 76 atoms."]}, "run_times": {"relaxation_and_ground_state": ["The learned potential PET-MAD, first guess at the structure, which DFT may not use (76 atoms): 33 s on 4 vCPUs (AMD EPYC).", "Our DFT code, r²SCAN single point, 2 runs (76 atoms): 3.2 min (18 k-points, spin-polarised) and 10 min (96 k-points) on 4 vCPUs (Intel Xeon).", "Our DFT code, r²SCAN single point, 24 runs (light settings): from 16 s (76 atoms, 24 k-points) to 6.1 min (152 atoms, 15 k-points, spin-polarised) on 16 vCPUs, summing to 44 min.", "Our DFT code, r²SCAN relaxation (76 atoms, 40 k-points, 8 steps): 9 s on one H100 GPU.", "Our DFT code, r²SCAN single point with band energies (76 atoms, 48 k-points, bands at 69 k-points): 2.9 min on 16 vCPUs (Intel Xeon 6975P-C).", "Our DFT code, r²SCAN single point with density of states (76 atoms, 30 k-points, 240-point k-mesh for the density of states): 8 s on one H100 GPU.", "Our DFT code, r²SCAN+SOC single point with density of states (76 atoms, 30 k-points, 240-point k-mesh for the density of states): 9.8 min on 16 vCPUs (Intel Xeon).", "Together these used 16 vCPU-hours and 17 s of an H100."]}}